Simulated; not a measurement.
{"material": "Na on ZnO(0001)", "family": "contacts to zinc oxide and gallium oxide", "design": {"semiconductor": "ZnO", "face": "(0001)", "contact": "Na"}, "name": "Na on ZnO(0001)", "semiconductor": "ZnO", "semiconductor_face": "(0001)", "contact": "Na", "contact_structure": "bcc", "contact_space_group": "Im-3m", "spin": "none, so any magnetic order is left out", "terminating_element": null, "segregated_element": null, "method": "Periodic cells of alternating semiconductor and contact, each with two interfaces and its own orientation of the contact, which takes the strain. The learned potential PET-MAD chose each cell's endings and arrangement. Our DFT code then relaxed all but the semiconductor's middle in r²SCAN (PAW, 480 eV). A barrier joins r²SCAN's Fermi level to the bulk's HSE06 band edges through the electrostatic potential in that middle, with spin–orbit coupling in the valence edge. It is the named face's, and the interface energy is the mean of that face's and the opposite one's. The interface energy is against the bulk semiconductor and the strained contact, whose strain energy is the learned potential's, at the chemical potentials given, which are in the middle of any range that is left free, and against the pure element for any added atoms. That with no reservoir has each cell at the potentials that favour it least, of those that the two crystals allow. A relaxation has settled once its forces are under 0.12 eV/Å and the next step promises under 0.03 eV, or once they are under 0.35 eV/Å and two steps have gained under 0.03 eV.", "check_against_measurements": {"summary": "This method failed its comparison with measurements on such contacts. Against published electron barriers of 28 contacts on ZnO and β-Ga₂O₃, it was 0.57 eV off (root mean square), and 0.28 eV too low on average. The difference between two contacts was 0.75 eV off, which is worse than the 0.25 eV of predicting none, as it makes barriers vary with the metal far more than measured ones do. Compounds and interface energies are unchecked. That comparison came before the search was made to favour stoichiometric faces, and a rerun of most of its cases was still worse than predicting none. The calculated gaps of ZnO and β-Ga₂O₃ are only 2.50 and 4.19 eV, against a measured 3.35 (as quoted in Allen's thesis, University of Canterbury, 2008) and 4.88 (as quoted by Mock et al., Physical Review B 96, 245205, 2017), so hole barriers are probably too low. So these values are this method's, and aren't known to be a real contact's.", "properties": {}}, "notes": ["on this polar face the barrier is rough, as the potential's slope in the semiconductor's middle is followed in a straight line to the face", "every interface is clean and at 0 K; the search lets the outer 3 to 4 Å of each crystal mix, which for a reactive metal can take up most or all of the contact, as that may be only 11 Å thick", "the search is short and can miss the lowest arrangement, and the barriers have no image lowering or band bending", "the k-mesh is shifted to leave out the zone's centre, so states at a band's very edge aren't sampled; a negative barrier means that the Fermi level lies in the band, and its size is rough", "VASP supplied the band edges' small steps from the k-mesh to the true extrema, and the spin–orbit shift", "in choosing the cells, any more or less O than a stoichiometric face has was priced at whichever end of the semiconductor's range of chemical potentials favours it least", "the search could add or remove outer atoms, so the element that meets the contact needn't be the one that usually ends this face"], "caution": "Some of these results are doubtful; see the notes after them.", "electron_barrier_eV": -0.71, "hole_barrier_eV": 3.2, "hse06_band_gap_eV": 2.5, "interface_energy_J_per_m2": -0.54, "interface_energy_with_no_reservoir_J_per_m2": 0.0, "values_are": "means over the cells", "cells_without_a_result": 0, "barrier_standard_error_eV": 0.27, "barrier_standard_error_is": "from the 0.27 eV by which such a contact's cells usually scatter", "chemical_potentials_against_the_elements_eV": {"Zn": -1.64, "O": -1.64, "Na": 0.0}, "cells": [{"contact_face": "(110)", "contact_strains_percent": [2.3, -6.1], "area_angstrom2": 72.7, "formula": "Na33O73Zn70", "electron_barrier_eV": -0.71, "hole_barrier_eV": 3.2, "interface_energy_J_per_m2": -0.54, "rough_electron_barrier_at_the_opposite_face_eV": 0.08, "depth_of_the_deepest_atom_whose_bonding_differs_from_the_bulks_angstrom": 5.5, "k_mesh": [6, 2, 1], "largest_force_eV_per_angstrom": 0.092, "relaxation_settled": true, "thickest_mixed_layer_angstrom": 1.8, "contact_atoms": 33, "contact_atoms_over_3.6_angstrom_from_the_semiconductors": 15, "structure_from_the_learned_potential": {"lattice_angstrom": [[0.0, 5.61, 0.0], [-12.955, 0.0, 0.0], [-5.084, -2.301, 37.484]], "species": ["Na", "Na", "Na", "Na", "Na", "Na", "O", "Na", "Na", "Na", "Na", "Na", "Na", "Na", "O", "O", "O", "O", "O", "O", "O", "O", "Zn", "Zn", "Zn", "Zn", "Zn", "Zn", "Zn", "Zn", "O", "O", "O", "O", "O", "O", "O", "O", "Zn", "Zn", "Zn", "Zn", "Zn", "Zn", "Zn", "Zn", "O", "O", "O", "O", "O", "O", "O", "O", "Zn", "Zn", "Zn", "Zn", "Zn", "Zn", "Zn", "Zn", "O", "O", "O", "O", "O", "O", "O", "O", "Zn", "Zn", "Zn", "Zn", "Zn", "Zn", "Zn", "Zn", "O", "O", "O", "O", "O", "O", "O", "O", "Zn", "Zn", "Zn", "Zn", "Zn", "Zn", "Zn", "Zn", "O", "O", "O", "O", "O", "O", "O", "O", "Zn", "Zn", "Zn", "Zn", "Zn", "Zn", "Zn", "Zn", "O", "O", "O", "O", "O", "O", "O", "O", "Zn", "Zn", "Zn", "Zn", "Zn", "Zn", "Zn", "Zn", "Zn", "Zn", "Zn", "Zn", "Zn", "O", "O", "O", "O", "Zn", "Zn", "O", "O", "Zn", "O", "O", "Na", "Zn", "Zn", "O", "Zn", "Zn", "O", "Zn", "Na", "O", "Zn", "O", "O", "O", "O", "O", "Na", "Na", "Na", "Na", "Na", "Na", "Na", "Na", "Na", "Na", "Na", "Na", "Na", "Na", "Na", "Na", "Na", "Na"], "cartesian_positions_angstrom": [[-4.018, 5.324, -15.685], [-8.346, 5.341, -15.705], [-6.188, 2.481, -15.658], [-12.665, 0.165, -15.434], [-1.471, 2.68, -15.315], [-10.912, 2.678, -15.109], [-12.753, 1.883, -13.968], [-1.393, 0.985, -12.493], [-12.813, 3.566, -12.389], [-11.35, 0.995, -12.35], [-4.865, 0.951, -12.325], [-3.244, 3.749, -12.311], [-6.603, 3.77, -12.296], [-8.189, 1.002, -12.262], [-1.619, 2.787, -10.919], [-3.237, 5.599, -10.922], [-12.944, 5.584, -10.917], [-4.852, 2.804, -10.903], [-6.484, 5.616, -10.901], [-9.724, 0.088, -10.846], [-8.05, 2.804, -10.814], [-11.379, 2.787, -10.797], [-11.28, 4.664, -10.156], [-1.583, 4.666, -10.14], [-8.184, 4.673, -10.126], [-3.207, 1.844, -10.121], [-4.871, 4.672, -10.1], [-9.729, 1.964, -10.096], [-0.011, 1.831, -10.074], [-6.464, 1.86, -10.064], [-1.619, 4.67, -8.19], [-11.332, 4.681, -8.184], [-3.234, 1.865, -8.179], [-8.1, 4.682, -8.171], [-4.855, 4.672, -8.165], [-0.013, 1.861, -8.137], [-9.713, 1.891, -8.139], [-6.463, 1.866, -8.13], [-9.724, 0.013, -7.516], [-11.342, 2.818, -7.509], [-3.229, 5.605, -7.511], [-8.094, 2.816, -7.499], [-12.948, 5.592, -7.508], [-1.625, 2.809, -7.501], [-6.485, 5.598, -7.498], [-4.843, 2.802, -7.495], [-9.718, 0.004, -5.549], [-11.34, 2.81, -5.544], [-6.476, -0.0, -5.54], [-8.094, 2.81, -5.537], [-3.237, 0.0, -5.552], [-4.853, 2.806, -5.539], [-0.002, -0.002, -5.547], [-1.623, 2.807, -5.544], [-11.335, 4.677, -4.898], [-0.0, 1.869, -4.9], [-8.102, 4.679, -4.896], [-9.719, 1.873, -4.901], [-4.857, 4.676, -4.895], [-6.478, 1.871, -4.897], [-1.619, 4.675, -4.895], [-3.237, 1.866, -4.894], [-11.336, 4.675, -2.929], [0.0, 1.87, -2.929], [-8.097, 4.675, -2.929], [-9.716, 1.87, -2.929], [-4.858, 4.675, -2.929], [-6.478, 1.87, -2.929], [-1.619, 4.675, -2.929], [-3.239, 1.87, -2.929], [-9.716, 0.0, -2.296], [-11.336, 2.805, -2.296], [-6.478, 0.0, -2.296], [-8.097, 2.805, -2.296], [-3.239, 0.0, -2.296], [-4.858, 2.805, -2.296], [0.0, 0.0, -2.296], [-1.619, 2.805, -2.296], [-9.716, 0.0, -0.316], [-11.336, 2.805, -0.316], [-6.478, 0.0, -0.316], [-8.097, 2.805, -0.316], [-3.239, 0.0, -0.316], [-4.858, 2.805, -0.316], [0.0, 0.0, -0.316], [-1.619, 2.805, -0.316], [-11.336, 4.675, 0.316], [0.0, 1.87, 0.316], [-8.097, 4.675, 0.316], [-9.716, 1.87, 0.316], [-4.858, 4.675, 0.316], [-6.478, 1.87, 0.316], [-1.619, 4.675, 0.316], [-3.239, 1.87, 0.316], [-11.336, 4.675, 2.296], [0.0, 1.87, 2.296], [-8.097, 4.675, 2.296], [-9.716, 1.87, 2.296], [-4.858, 4.675, 2.296], [-6.478, 1.87, 2.296], [-1.619, 4.675, 2.296], [-3.239, 1.87, 2.296], [-9.716, 0.0, 2.929], [-11.336, 2.805, 2.929], [-6.478, 0.0, 2.929], [-8.097, 2.805, 2.929], [-3.239, 0.0, 2.929], [-4.858, 2.805, 2.929], [0.0, 0.0, 2.929], [-1.619, 2.805, 2.929], [-9.728, 0.008, 4.999], [-11.322, 2.775, 4.994], [-6.496, 0.086, 4.89], [-8.143, 2.826, 4.906], [-3.248, -0.036, 4.92], [-4.859, 2.856, 4.88], [-0.001, -0.032, 4.96], [-1.598, 2.772, 4.934], [-11.352, 4.65, 5.571], [-0.007, 1.834, 5.581], [-8.057, 4.696, 5.28], [-9.696, 1.87, 5.6], [-4.945, 4.691, 5.661], [-6.422, 1.941, 5.664], [-1.63, 4.63, 5.535], [-3.271, 1.87, 5.433], [-9.488, -0.213, 8.07], [-3.563, 5.357, 7.571], [-7.543, 2.515, 7.703], [-4.958, 2.66, 7.994], [-6.049, 5.325, 7.978], [-1.717, 4.563, 7.594], [0.007, 1.818, 7.622], [-11.251, 4.652, 7.613], [-9.49, 1.768, 7.765], [-11.285, 2.728, 8.103], [-0.07, -0.089, 8.185], [-3.342, 1.71, 7.434], [-7.822, 4.409, 8.343], [-1.772, 2.596, 8.162], [-6.271, 1.457, 8.968], [-4.581, 4.307, 9.094], [-2.208, 4.654, 9.98], [-9.356, 1.902, 9.976], [-11.261, 4.832, 10.281], [-10.992, 2.911, 10.116], [-7.866, 4.419, 10.364], [-3.434, 1.57, 10.975], [-0.051, -0.184, 10.186], [-6.394, 1.58, 10.859], [-12.964, 2.065, 10.518], [-2.085, 2.447, 10.101], [-4.894, 4.406, 10.98], [-9.51, -0.016, 10.338], [-8.092, 2.634, 11.271], [-6.585, -0.278, 11.607], [-4.932, 2.56, 11.841], [-3.375, -0.167, 11.804], [-0.96, 0.053, 12.379], [-10.427, 3.104, 12.485], [-3.142, 3.541, 13.121], [-8.584, 0.584, 12.555], [-6.801, 3.49, 13.054], [-4.949, 0.683, 13.288], [-0.327, 3.07, 15.4], [-11.168, 0.29, 15.514], [-2.512, 0.373, 16.028], [-9.039, 3.137, 15.994], [-4.808, 3.204, 16.266], [-6.993, 0.377, 16.186], [-4.705, 0.385, 19.004], [-6.919, 3.136, 19.081], [-9.12, 0.294, 18.988], [-11.313, 3.092, 18.698], [-0.438, 0.3, 18.894], [-2.559, 3.14, 18.969]]}, "structure_relaxed_in_r2scan": {"lattice_angstrom": [[0.0, 5.61, 0.0], [-12.955, 0.0, 0.0], [-5.091, -2.293, 37.508]], "species": ["Na", "Na", "Na", "Na", "Na", "Na", "O", "Na", "Na", "Na", "Na", "Na", "Na", "Na", "O", "O", "O", "O", "O", "O", "O", "O", "Zn", "Zn", "Zn", "Zn", "Zn", "Zn", "Zn", "Zn", "O", "O", "O", "O", "O", "O", "O", "O", "Zn", "Zn", "Zn", "Zn", "Zn", "Zn", "Zn", "Zn", "O", "O", "O", "O", "O", "O", "O", "O", "Zn", "Zn", "Zn", "Zn", "Zn", "Zn", "Zn", "Zn", "O", "O", "O", "O", "O", "O", "O", "O", "Zn", "Zn", "Zn", "Zn", "Zn", "Zn", "Zn", "Zn", "O", "O", "O", "O", "O", "O", "O", "O", "Zn", "Zn", "Zn", "Zn", "Zn", "Zn", "Zn", "Zn", "O", "O", "O", "O", "O", "O", "O", "O", "Zn", "Zn", "Zn", "Zn", "Zn", "Zn", "Zn", "Zn", "O", "O", "O", "O", "O", "O", "O", "O", "Zn", "Zn", "Zn", "Zn", "Zn", "Zn", "Zn", "Zn", "Zn", "Zn", "Zn", "Zn", "Zn", "O", "O", "O", "O", "Zn", "Zn", "O", "O", "Zn", "O", "O", "Na", "Zn", "Zn", "O", "Zn", "Zn", "O", "Zn", "Na", "O", "Zn", "O", "O", "O", "O", "O", "Na", "Na", "Na", "Na", "Na", "Na", "Na", "Na", "Na", "Na", "Na", "Na", "Na", "Na", "Na", "Na", "Na", "Na"], "cartesian_positions_angstrom": [[-4.036, 5.324, -15.733], [-8.33, 5.332, -15.754], [-6.173, 2.491, -15.706], [-12.667, 0.176, -15.432], [-1.451, 2.673, -15.32], [-10.916, 2.682, -15.117], [-12.735, 1.892, -13.98], [-1.388, 0.993, -12.514], [-12.808, 3.572, -12.41], [-11.345, 1.006, -12.359], [-4.871, 0.941, -12.341], [-3.248, 3.75, -12.334], [-6.623, 3.763, -12.325], [-8.195, 0.994, -12.294], [-1.62, 2.788, -10.898], [-3.24, 5.595, -10.89], [-12.945, 5.588, -10.899], [-4.855, 2.797, -10.88], [-6.49, 5.608, -10.874], [-9.727, 0.092, -10.818], [-8.052, 2.8, -10.786], [-11.385, 2.79, -10.768], [-11.285, 4.669, -10.153], [-1.592, 4.666, -10.142], [-8.176, 4.675, -10.128], [-3.216, 1.846, -10.123], [-4.875, 4.665, -10.103], [-9.726, 1.965, -10.092], [-0.019, 1.835, -10.076], [-6.465, 1.856, -10.066], [-1.62, 4.669, -8.179], [-11.336, 4.682, -8.168], [-3.236, 1.864, -8.168], [-8.103, 4.682, -8.156], [-4.858, 4.67, -8.153], [-0.016, 1.86, -8.128], [-9.716, 1.891, -8.122], [-6.466, 1.865, -8.119], [-9.724, 0.013, -7.52], [-11.346, 2.818, -7.516], [-3.232, 5.605, -7.518], [-8.093, 2.816, -7.505], [-12.952, 5.593, -7.511], [-1.628, 2.809, -7.506], [-6.486, 5.598, -7.504], [-4.846, 2.802, -7.501], [-9.719, 0.002, -5.542], [-11.341, 2.808, -5.54], [-6.476, -0.003, -5.534], [-8.094, 2.808, -5.532], [-3.237, -0.002, -5.549], [-4.853, 2.804, -5.534], [-0.003, -0.003, -5.54], [-1.623, 2.806, -5.539], [-11.334, 4.676, -4.904], [-0.0, 1.868, -4.906], [-8.102, 4.678, -4.903], [-9.719, 1.873, -4.908], [-4.856, 4.675, -4.902], [-6.478, 1.87, -4.904], [-1.62, 4.674, -4.901], [-3.237, 1.865, -4.9], [-11.336, 4.675, -2.929], [0.0, 1.87, -2.929], [-8.097, 4.675, -2.929], [-9.716, 1.87, -2.929], [-4.858, 4.675, -2.929], [-6.478, 1.87, -2.929], [-1.619, 4.675, -2.929], [-3.239, 1.87, -2.929], [-9.716, 0.0, -2.296], [-11.336, 2.805, -2.296], [-6.478, 0.0, -2.296], [-8.097, 2.805, -2.296], [-3.239, 0.0, -2.296], [-4.858, 2.805, -2.296], [0.0, 0.0, -2.296], [-1.619, 2.805, -2.296], [-9.716, 0.0, -0.316], [-11.336, 2.805, -0.316], [-6.478, 0.0, -0.316], [-8.097, 2.805, -0.316], [-3.239, 0.0, -0.316], [-4.858, 2.805, -0.316], [0.0, 0.0, -0.316], [-1.619, 2.805, -0.316], [-11.336, 4.675, 0.316], [0.0, 1.87, 0.316], [-8.097, 4.675, 0.316], [-9.716, 1.87, 0.316], [-4.858, 4.675, 0.316], [-6.478, 1.87, 0.316], [-1.619, 4.675, 0.316], [-3.239, 1.87, 0.316], [-11.336, 4.675, 2.296], [0.0, 1.87, 2.296], [-8.097, 4.675, 2.296], [-9.716, 1.87, 2.296], [-4.858, 4.675, 2.296], [-6.478, 1.87, 2.296], [-1.619, 4.675, 2.296], [-3.239, 1.87, 2.296], [-9.716, 0.0, 2.929], [-11.336, 2.805, 2.929], [-6.478, 0.0, 2.929], [-8.097, 2.805, 2.929], [-3.239, 0.0, 2.929], [-4.858, 2.805, 2.929], [0.0, 0.0, 2.929], [-1.619, 2.805, 2.929], [-9.714, 0.013, 4.981], [-11.313, 2.772, 4.982], [-6.482, 0.082, 4.875], [-8.143, 2.831, 4.88], [-3.234, -0.031, 4.894], [-4.865, 2.859, 4.866], [0.003, -0.031, 4.949], [-1.6, 2.769, 4.927], [-11.34, 4.655, 5.575], [-0.0, 1.838, 5.588], [-8.05, 4.695, 5.27], [-9.678, 1.876, 5.629], [-4.941, 4.688, 5.681], [-6.425, 1.938, 5.677], [-1.628, 4.634, 5.545], [-3.276, 1.865, 5.444], [-9.484, -0.219, 8.118], [-3.563, 5.35, 7.585], [-7.537, 2.501, 7.719], [-4.959, 2.67, 8.025], [-6.039, 5.33, 7.991], [-1.716, 4.566, 7.595], [0.007, 1.82, 7.621], [-11.241, 4.654, 7.598], [-9.492, 1.762, 7.78], [-11.28, 2.74, 8.122], [-0.054, -0.092, 8.202], [-3.35, 1.711, 7.438], [-7.803, 4.398, 8.372], [-1.775, 2.593, 8.162], [-6.249, 1.444, 8.991], [-4.569, 4.309, 9.114], [-2.21, 4.645, 9.99], [-9.37, 1.906, 9.99], [-11.27, 4.834, 10.361], [-10.995, 2.918, 10.132], [-7.864, 4.415, 10.376], [-3.418, 1.566, 10.998], [-0.065, -0.194, 10.191], [-6.402, 1.583, 10.879], [-12.967, 2.045, 10.47], [-2.094, 2.436, 10.084], [-4.892, 4.412, 11.002], [-9.506, -0.017, 10.319], [-8.094, 2.636, 11.274], [-6.587, -0.283, 11.606], [-4.929, 2.56, 11.837], [-3.374, -0.17, 11.818], [-0.95, 0.005, 12.384], [-10.432, 3.081, 12.508], [-3.182, 3.56, 13.176], [-8.577, 0.572, 12.57], [-6.801, 3.49, 13.076], [-4.957, 0.694, 13.306], [-0.38, 3.109, 15.639], [-11.167, 0.295, 15.594], [-2.525, 0.376, 16.074], [-9.024, 3.134, 16.062], [-4.836, 3.191, 16.306], [-7.005, 0.363, 16.214], [-4.711, 0.388, 18.955], [-6.956, 3.132, 19.048], [-9.165, 0.3, 18.962], [-11.303, 3.101, 18.731], [-0.384, 0.305, 18.886], [-2.53, 3.141, 18.93]]}}], "notes_on_the_results": {"notes": ["in cell 1 one or more of the contact's atoms have at least four O neighbours, as in their oxide, which the mixed layer's thickness can miss; the barrier is that of this reacted interface", "at electron barriers under 0.37 eV the Fermi level is inside r²SCAN's own conduction band, whose electrons may hold the barrier up", "in its cell the two crystals have mixed, so the interface isn't abrupt: the barrier there is that of the mixed layer found, and not of the contact's own crystal and face, and the interface energy includes the heat of that reaction, as far as this thin cell and short search let it go", "the search could add or remove atoms at the chemical potentials given, as if from a reservoir, and the interface energy includes what that gained; had the two crystals been their only source, with pure elements left over, the same cells would give 0.00 J/m², or less if those elements reacted in turn"]}, "run_times": ["structure search with the learned potential PET-MAD (176 atoms): 889 s on 16 vCPUs (AMD EPYC).", "r²SCAN relaxation in our DFT code (176 atoms): 264 s on 16 vCPUs (Intel Xeon).", "r²SCAN single point in our DFT code (176 atoms): 1,303 s on 16 vCPUs (Intel Xeon)."]}